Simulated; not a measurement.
{"formula": "CdZnS2", "space_group": "Pmc2_1", "property": "point defect", "of": {"defect": "Al on Zn's site"}, "method": {"name": "r²SCAN supercell at one k-point, searched from several starting structures in PBEsol, corrected for its size, and set against HSE06's band edges", "program": "VASP 6.6.1, with our DFT code for the band edges and the permittivity, and pydefect 0.10.1 for the correction", "known_error": "Twenty donors' levels were 0.15 eV from measured ones on average, but the seven deeper than 0.1 eV were 0.4 off and the worst 1.4; formation energies were 0.5 eV off for Schottky and Frenkel pairs, nearly all in halides, and a like calculation of neutral oxygen vacancies was 0.8 eV off."}, "notes": ["Charges from +1 to −1 were calculated, in a supercell of 48 atoms whose images lie 9.5 Å apart. There, at one mean-value k-point, away from Γ, VASP relaxed eleven defect structures with PBEsol, and then, with r²SCAN, the best at each charge that the defect held. A relaxation stops, often at its first step in the second functional, once it is predicted to gain under 4 meV more in the first or 8 meV in the second, and that gain is counted. One that runs out of steps may have up to 50 meV left. The size correction (after Kumagai and Oba) uses a static permittivity of 8.6 to 9.1 by axis.", "The remaining notes are on the crystal's structure and ground state.", "The gap in r²SCAN is typically 20 to 30% too narrow, by our tests."], "caution": "Some of these results are doubtful; see the notes after them.", "values": {"host_band_gap_eV": 2.62, "stable_charges": [1, 0], "transition_levels": [{"charges": "+1/0", "above_valence_band_eV": 2.58, "below_conduction_band_eV": 0.03, "kind": "shallow donor"}], "formation_energy_with_fermi_level_at_valence_band_top_eV": {"+1": -1.87, "0": 0.72}, "formation_energy_with_fermi_level_in_mid_gap_eV": -0.56, "growth_for_these_energies": {"favours_the_defect": "most", "chemical_potentials_from_elements_at_0_K_eV": {"Al": -0.82, "Zn": -0.34}, "in_equilibrium_with": ["the phases into which the crystal would decompose, in its place", "elemental Cd", "solid CdS from the Materials Project", "solid ZnS from the Materials Project", "solid CdAl₂S₄ from the Materials Project"]}}, "structure": {"cell": {"a": 3.951, "b": 6.937, "c": 6.516}, "sites": [["Cd", "2a", 0, 0.1718, 0], ["Zn", "2b", 0.5, 0.338, 0.4961], ["S", "2a", 0, 0.1803, 0.3903], ["S", "2b", 0.5, 0.3533, 0.8548]], "relaxed_in": "r²SCAN", "starting_structure": "a calculated one from the Alexandria database"}, "ground_state": {"method": "r²SCAN", "program": "our DFT code", "energy_above_hull_meV_per_atom": 13, "magnetic_order": "none"}, "notes_on_the_results": {"notes": ["Aligned by the mean electrostatic potential, HSE06's valence-band top lies 0.42 eV below r²SCAN's, and its conduction-band bottom 0.20 eV above r²SCAN's, whose gap is 2.00 eV with the supercell's settings. Unless it is said below, a deep level stays put while those edges move, so its depth changes by that edge's shift.", "The level (+1/0) is shallow: no deeper state of its electron was found by a search that began in PBEsol, and a hydrogen-like model with a calculated band mass of 0.19 free-electron masses binds it by roughly 0.033 eV.", "At a charge of +1, it has 4 S at 2.27 to 2.30 Å, where Zn had 4 S at 2.33 to 2.36 Å.", "These energies put the crystal 13 meV per atom above its competing phases of other formulas, which is within the functional's error, so it is taken as level with them, which narrows the chemical potentials' range or fixes them.", "At a charge of −1 the extra electrons spread widely from each of the search's usual starting structures that settled in PBEsol, whose conduction band lies too low. So four distorted starting structures were relaxed again at a k-point where that band lies 1.10 eV higher. The lowest structure that kept those electrons localised was relaxed in r²SCAN at the usual k-point, and kept them there too.", "With the Fermi level at the valence-band top, the formation energy is 4.69 eV at a charge of −1. By these runs that charge is never stable, and in a larger cell the defect may not keep it.", "With the Fermi level less than 1.87 eV above the valence-band top its energy is below zero, so it would form until it had pushed the Fermi level back.", "Only the nearest neighbours are listed, so longer bonds may be left out. HSE06 often makes so wide a gap too narrow, by a few tenths of an eV or, in the widest, by over 2 eV, so levels may lie further from one edge or both than is given, and one just inside the true gap may be missed. The edges' error also passes into the formation energies of charged states, and of those with a shallow or localised carrier.", "Another form of this crystal is 5 meV per atom lower, so this one may be unstable to a distortion that this supercell can't hold."]}, "run_times": {"this_property": ["Our DFT code, r²SCAN single point (8 atoms, 54 k-points): 10 s on 4 vCPUs (AMD EPYC).", "Our DFT code, HSE06 single point (8 atoms, 54 k-points): 39 s on 16 vCPUs (AMD EPYC).", "Our DFT code, r²SCAN single point with band energies (8 atoms, 108 k-points, bands at 4 k-points): 12 s on 4 vCPUs (AMD EPYC).", "Our DFT code, r²SCAN DFPT Γ-point phonons, permittivity and Born charges with their ground state (8 atoms, 90 k-points, further k-points of its own for the field's response): 36 s on 16 vCPUs (AMD EPYC).", "pydefect, finite-size charge corrections, 11 runs: 2 to 3 s each on 4 vCPUs (Intel Xeon), summing to 23 s.", "Its runs, timed or not, include those on the perfect crystal, and any on an element, but not those behind its hull of competing phases."]}}